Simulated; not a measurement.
{"material": "amorphous Lu₀.₇Si₀.₃O₁.₆₅ on GaN", "family": "amorphous insulators on GaN and silicon carbide", "design": {"channel": "GaN", "host": "Lu", "guest": "Si", "share": 0.3, "nitrogen": 0}, "what": "one periodic stack of amorphous Lu₀.₇Si₀.₃O₁.₆₅ and GaN(0001), with two interfaces", "formula": "Ga120Lu28H18N120O75Si12", "method": "Quenched from the melt with the learned potential PET-MAD, and partly relaxed in r²SCAN with the channel's inner planes held. The barriers use this stack's line-up, HSE06 edges for the channel, and dielectric-dependent PBE0 edges for the vibrating glass. The channel is two mirrored halves, whose backs are capped with hydrogen and face each other across a gap.", "check_against_measurements": {"summary": "Barriers for holes were compared with 18 photoemission values from three groups, mostly of simple oxides on GaN. A change of insulator within one group's values was 0.63 eV off, against 1.03 eV for predicting no change, but among the metal oxides alone it was hardly better than predicting no change. Barriers for electrons failed the same check (1.6 eV off, no better than no change), and oxynitrides, the interface's own dipole and the other properties are unchecked.", "properties": {"barrier for holes": {"bar": "missed, with an error in a change of 0.63 eV, where 0.5 was allowed and predicting no change gives 1.03", "least_change_taken_as_resolved": "0.65 eV"}}, "failed": {"barrier for electrons": "an error in a change of 1.63 eV, against a bar of 0.50 and 1.60 for predicting no change"}}, "known_limit": "Against 12 measured cases on GaN and SiC, ten of this method's conduction edges were within about 0.8 eV, as often high as low. MgO's was about 3 eV too low, and that of an oxide of Al and Ti 1.5 eV too high. So a change in the barrier for electrons between insulators was no better than predicting none.", "caveats": ["By our own rule, a cell is partly crystallised if its cations' strongest Bragg peak is over half a perfect crystal's. Glassy ones have 0.15 to 0.4 of it, and some lie between.", "The hybrid's gaps of these glasses can miss those of real films by about 2 eV either way. Silica's is 9.9 eV against a measured 8.9 (Afanas'ev and Stesmans, 2000), and MgO's barriers on GaN are 2.3 eV for holes and 0.1 for electrons, against a measured 1.2 and 2.8 (Supardan and colleagues, 2019)."], "quench_ps": 13.8, "partly_crystallised": false, "strongest_bragg_peak_of_the_cations": 0.42, "barriers_ev": {"electrons": 2.069, "holes": 1.364}, "r2scan_gap_at_one_k_point_ev": 2.297, "largest_force_left_ev_angstrom": 0.245, "structure_from_learned_potential": {"lattice_angstrom": [[9.567, 5.524, 0.0], [-9.567, 5.524, 0.0], [0.0, 0.0, 44.861]], "sites_fractional": [["Ga", 0.9978, 0.5029, 0.6242], ["Ga", 0.1719, 0.8326, 0.6261], ["Ga", 0.995, 0.9973, 0.6292], ["Ga", 0.1636, 0.3333, 0.6263], ["Ga", 0.3302, 0.6599, 0.6248], ["Ga", 0.3286, 0.1662, 0.6269], ["Ga", 0.5042, 0.5024, 0.6268], ["Ga", 0.6647, 0.8361, 0.619], ["Ga", 0.4968, 0.001, 0.6215], ["Ga", 0.6625, 0.3356, 0.6259], ["Ga", 0.8337, 0.6671, 0.622], ["Ga", 0.8304, 0.1739, 0.6231], ["N", 0.1679, 0.6658, 0.6102], ["N", 0.3305, 0.0006, 0.6105], ["N", 0.1582, 0.1629, 0.6127], ["N", 0.3358, 0.496, 0.6114], ["N", 0.4969, 0.8319, 0.61], ["N", 0.4968, 0.3347, 0.6114], ["N", 0.666, 0.6699, 0.6106], ["N", 0.8324, 0.0041, 0.6119], ["N", 0.6624, 0.1706, 0.6101], ["N", 0.8283, 0.4976, 0.6096], ["N", 0.0033, 0.8362, 0.6124], ["N", 0.9988, 0.3352, 0.6105], ["Ga", 0.1667, 0.6668, 0.5672], ["Ga", 0.3319, 0.0003, 0.5673], ["Ga", 0.1657, 0.1662, 0.5687], ["Ga", 0.3337, 0.4989, 0.5679], ["Ga", 0.4982, 0.8325, 0.5662], ["Ga", 0.4994, 0.3333, 0.568], ["Ga", 0.6656, 0.6652, 0.5664], ["Ga", 0.8355, 0.002, 0.5671], ["Ga", 0.6663, 0.1683, 0.5668], ["Ga", 0.8325, 0.4985, 0.5668], ["Ga", 0.0018, 0.835, 0.5681], ["Ga", 0.001, 0.3344, 0.5673], ["N", 0.0, 0.5, 0.5533], ["N", 0.1667, 0.8333, 0.5533], ["N", 0.0, 0.0, 0.5533], ["N", 0.1667, 0.3333, 0.5533], ["N", 0.3333, 0.6667, 0.5533], ["N", 0.3333, 0.1667, 0.5533], ["N", 0.5, 0.5, 0.5533], ["N", 0.6667, 0.8333, 0.5533], ["N", 0.5, 0.0, 0.5533], ["N", 0.6667, 0.3333, 0.5533], ["N", 0.8333, 0.6667, 0.5533], ["N", 0.8333, 0.1667, 0.5533], ["Ga", 0.0, 0.5, 0.5096], ["Ga", 0.1667, 0.8333, 0.5096], ["Ga", 0.0, 0.0, 0.5096], ["Ga", 0.1667, 0.3333, 0.5096], ["Ga", 0.3333, 0.6667, 0.5096], ["Ga", 0.3333, 0.1667, 0.5096], ["Ga", 0.5, 0.5, 0.5096], ["Ga", 0.6667, 0.8333, 0.5096], ["Ga", 0.5, 0.0, 0.5096], ["Ga", 0.6667, 0.3333, 0.5096], ["Ga", 0.8333, 0.6667, 0.5096], ["Ga", 0.8333, 0.1667, 0.5096], ["N", 0.1667, 0.6667, 0.4954], ["N", 0.3333, 1.0, 0.4954], ["N", 0.1667, 0.1667, 0.4954], ["N", 0.3333, 0.5, 0.4954], ["N", 0.5, 0.8333, 0.4954], ["N", 0.5, 0.3333, 0.4954], ["N", 0.6667, 0.6667, 0.4954], ["N", 0.8333, 1.0, 0.4954], ["N", 0.6667, 0.1667, 0.4954], ["N", 0.8333, 0.5, 0.4954], ["N", 0.0, 0.8333, 0.4954], ["N", 1.0, 0.3333, 0.4954], ["Ga", 0.1667, 0.6667, 0.4518], ["Ga", 0.3333, 1.0, 0.4518], ["Ga", 0.1667, 0.1667, 0.4518], ["Ga", 0.3333, 0.5, 0.4518], ["Ga", 0.5, 0.8333, 0.4518], ["Ga", 0.5, 0.3333, 0.4518], ["Ga", 0.6667, 0.6667, 0.4518], ["Ga", 0.8333, 1.0, 0.4518], ["Ga", 0.6667, 0.1667, 0.4518], ["Ga", 0.8333, 0.5, 0.4518], ["Ga", 0.0, 0.8333, 0.4518], ["Ga", 1.0, 0.3333, 0.4518], ["N", 0.0, 0.5, 0.4375], ["N", 0.1667, 0.8333, 0.4375], ["N", 0.0, 0.0, 0.4375], ["N", 0.1667, 0.3333, 0.4375], ["N", 0.3333, 0.6667, 0.4375], ["N", 0.3333, 0.1667, 0.4375], ["N", 0.5, 0.5, 0.4375], ["N", 0.6667, 0.8333, 0.4375], ["N", 0.5, 0.0, 0.4375], ["N", 0.6667, 0.3333, 0.4375], ["N", 0.8333, 0.6667, 0.4375], ["N", 0.8333, 0.1667, 0.4375], ["Ga", 0.0, 0.5, 0.3939], ["Ga", 0.1667, 0.8333, 0.3939], ["Ga", 0.0, 0.0, 0.3939], ["Ga", 0.1667, 0.3333, 0.3939], ["Ga", 0.3333, 0.6667, 0.3939], ["Ga", 0.3333, 0.1667, 0.3939], ["Ga", 0.5, 0.5, 0.3939], ["Ga", 0.6667, 0.8333, 0.3939], ["Ga", 0.5, 0.0, 0.3939], ["Ga", 0.6667, 0.3333, 0.3939], ["Ga", 0.8333, 0.6667, 0.3939], ["Ga", 0.8333, 0.1667, 0.3939], ["N", 0.1667, 0.6667, 0.3796], ["N", 0.3333, 1.0, 0.3796], ["N", 0.1667, 0.1667, 0.3796], ["N", 0.3333, 0.5, 0.3796], ["N", 0.5, 0.8333, 0.3796], ["N", 0.5, 0.3333, 0.3796], ["N", 0.6667, 0.6667, 0.3796], ["N", 0.8333, 1.0, 0.3796], ["N", 0.6667, 0.1667, 0.3796], ["N", 0.8333, 0.5, 0.3796], ["N", 0.0, 0.8333, 0.3796], ["N", 1.0, 0.3333, 0.3796], ["H", 0.3333, 1.0, 0.3569], ["H", 0.1667, 0.1667, 0.3569], ["H", 0.3333, 0.5, 0.3569], ["H", 0.5, 0.8333, 0.3569], ["H", 0.6667, 0.6667, 0.3569], ["H", 0.6667, 0.1667, 0.3569], ["H", 0.8333, 0.5, 0.3569], ["H", 0.0, 0.8333, 0.3569], ["H", 1.0, 0.3333, 0.3569], ["Ga", 0.0049, 0.5043, 0.9985], ["Ga", 0.1697, 0.834, 0.9989], ["Ga", 0.0046, 0.0029, 0.9994], ["Ga", 0.1688, 0.3366, 0.0028], ["Ga", 0.3344, 0.6679, 0.0029], ["Ga", 0.3402, 0.1696, 0.9967], ["Ga", 0.5037, 0.5075, 0.9997], ["Ga", 0.6654, 0.8354, 0.0002], ["Ga", 0.5044, 0.0035, 0.9997], ["Ga", 0.67, 0.3365, 0.0017], ["Ga", 0.8328, 0.6734, 0.0031], ["Ga", 0.8383, 0.1705, 0.004], ["N", 0.1662, 0.6689, 0.0149], ["N", 0.337, 0.0038, 0.0127], ["N", 0.1729, 0.1672, 0.0136], ["N", 0.336, 0.5013, 0.0159], ["N", 0.5019, 0.8387, 0.015], ["N", 0.502, 0.3362, 0.0129], ["N", 0.6653, 0.6706, 0.016], ["N", 0.8374, 0.0015, 0.0141], ["N", 0.6696, 0.1701, 0.0155], ["N", 0.8364, 0.5039, 0.0138], ["N", 0.0054, 0.8383, 0.0142], ["N", 0.0024, 0.3395, 0.0154], ["Ga", 0.1661, 0.667, 0.058], ["Ga", 0.3337, 0.0008, 0.057], ["Ga", 0.1679, 0.1659, 0.0575], ["Ga", 0.3342, 0.5002, 0.0586], ["Ga", 0.5007, 0.8346, 0.0582], ["Ga", 0.4994, 0.3334, 0.0573], ["Ga", 0.6656, 0.6668, 0.0586], ["Ga", 0.834, 0.9991, 0.058], ["Ga", 0.6663, 0.1667, 0.0586], ["Ga", 0.8344, 0.5004, 0.0578], ["Ga", 0.0016, 0.8345, 0.0578], ["Ga", 0.0008, 0.3353, 0.0586], ["N", 0.0, 0.5, 0.0722], ["N", 0.1667, 0.8333, 0.0722], ["N", 0.0, 0.0, 0.0722], ["N", 0.1667, 0.3333, 0.0722], ["N", 0.3333, 0.6667, 0.0722], ["N", 0.3333, 0.1667, 0.0722], ["N", 0.5, 0.5, 0.0722], ["N", 0.6667, 0.8333, 0.0722], ["N", 0.5, 0.0, 0.0722], ["N", 0.6667, 0.3333, 0.0722], ["N", 0.8333, 0.6667, 0.0722], ["N", 0.8333, 0.1667, 0.0722], ["Ga", 0.0, 0.5, 0.1158], ["Ga", 0.1667, 0.8333, 0.1158], ["Ga", 0.0, 0.0, 0.1158], ["Ga", 0.1667, 0.3333, 0.1158], ["Ga", 0.3333, 0.6667, 0.1158], ["Ga", 0.3333, 0.1667, 0.1158], ["Ga", 0.5, 0.5, 0.1158], ["Ga", 0.6667, 0.8333, 0.1158], ["Ga", 0.5, 0.0, 0.1158], ["Ga", 0.6667, 0.3333, 0.1158], ["Ga", 0.8333, 0.6667, 0.1158], ["Ga", 0.8333, 0.1667, 0.1158], ["N", 0.1667, 0.6667, 0.1301], ["N", 0.3333, 1.0, 0.1301], ["N", 0.1667, 0.1667, 0.1301], ["N", 0.3333, 0.5, 0.1301], ["N", 0.5, 0.8333, 0.1301], ["N", 0.5, 0.3333, 0.1301], ["N", 0.6667, 0.6667, 0.1301], ["N", 0.8333, 1.0, 0.1301], ["N", 0.6667, 0.1667, 0.1301], ["N", 0.8333, 0.5, 0.1301], ["N", 0.0, 0.8333, 0.1301], ["N", 1.0, 0.3333, 0.1301], ["Ga", 0.1667, 0.6667, 0.1737], ["Ga", 0.3333, 1.0, 0.1737], ["Ga", 0.1667, 0.1667, 0.1737], ["Ga", 0.3333, 0.5, 0.1737], ["Ga", 0.5, 0.8333, 0.1737], ["Ga", 0.5, 0.3333, 0.1737], ["Ga", 0.6667, 0.6667, 0.1737], ["Ga", 0.8333, 1.0, 0.1737], ["Ga", 0.6667, 0.1667, 0.1737], ["Ga", 0.8333, 0.5, 0.1737], ["Ga", 0.0, 0.8333, 0.1737], ["Ga", 1.0, 0.3333, 0.1737], ["N", 0.0, 0.5, 0.1879], ["N", 0.1667, 0.8333, 0.1879], ["N", 0.0, 0.0, 0.1879], ["N", 0.1667, 0.3333, 0.1879], ["N", 0.3333, 0.6667, 0.1879], ["N", 0.3333, 0.1667, 0.1879], ["N", 0.5, 0.5, 0.1879], ["N", 0.6667, 0.8333, 0.1879], ["N", 0.5, 0.0, 0.1879], ["N", 0.6667, 0.3333, 0.1879], ["N", 0.8333, 0.6667, 0.1879], ["N", 0.8333, 0.1667, 0.1879], ["Ga", 0.0, 0.5, 0.2316], ["Ga", 0.1667, 0.8333, 0.2316], ["Ga", 0.0, 0.0, 0.2316], ["Ga", 0.1667, 0.3333, 0.2316], ["Ga", 0.3333, 0.6667, 0.2316], ["Ga", 0.3333, 0.1667, 0.2316], ["Ga", 0.5, 0.5, 0.2316], ["Ga", 0.6667, 0.8333, 0.2316], ["Ga", 0.5, 0.0, 0.2316], ["Ga", 0.6667, 0.3333, 0.2316], ["Ga", 0.8333, 0.6667, 0.2316], ["Ga", 0.8333, 0.1667, 0.2316], ["N", 0.1667, 0.6667, 0.2458], ["N", 0.3333, 1.0, 0.2458], ["N", 0.1667, 0.1667, 0.2458], ["N", 0.3333, 0.5, 0.2458], ["N", 0.5, 0.8333, 0.2458], ["N", 0.5, 0.3333, 0.2458], ["N", 0.6667, 0.6667, 0.2458], ["N", 0.8333, 1.0, 0.2458], ["N", 0.6667, 0.1667, 0.2458], ["N", 0.8333, 0.5, 0.2458], ["N", 0.0, 0.8333, 0.2458], ["N", 1.0, 0.3333, 0.2458], ["H", 0.3333, 1.0, 0.2686], ["H", 0.1667, 0.1667, 0.2686], ["H", 0.3333, 0.5, 0.2686], ["H", 0.5, 0.8333, 0.2686], ["H", 0.6667, 0.6667, 0.2686], ["H", 0.6667, 0.1667, 0.2686], ["H", 0.8333, 0.5, 0.2686], ["H", 0.0, 0.8333, 0.2686], ["H", 1.0, 0.3333, 0.2686], ["Lu", 0.9983, 0.6894, 0.6904], ["Si", 0.4679, 0.3701, 0.7516], ["Si", 0.4074, 0.13, 0.8451], ["O", 0.4112, 0.5585, 0.846], ["Lu", 0.2042, 0.6812, 0.9319], ["O", 0.8181, 0.3584, 0.8414], ["Si", 0.6666, 0.0686, 0.6808], ["Lu", 0.5326, 0.2613, 0.9138], ["Lu", 0.1463, 0.8041, 0.8076], ["O", 0.0204, 0.098, 0.7733], ["O", 0.2007, 0.8517, 0.895], ["O", 0.6155, 0.1118, 0.71], ["O", 0.6449, 0.3541, 0.6681], ["O", 0.31, 0.9714, 0.833], ["O", 0.2785, 0.4871, 0.9086], ["O", 0.5283, 0.2601, 0.7487], ["Si", 0.6873, 0.512, 0.6806], ["O", 0.7671, 0.747, 0.8402], ["O", 0.8324, 0.0128, 0.9061], ["O", 0.7057, 0.1972, 0.9132], ["O", 0.1675, 0.1754, 0.9088], ["O", 0.1646, 0.4039, 0.7263], ["O", 0.4014, 0.6795, 0.7224], ["O", 0.8065, 0.8587, 0.7236], ["Si", 0.3919, 0.6724, 0.8249], ["O", 0.519, 0.832, 0.8351], ["Lu", 0.9578, 0.3027, 0.8177], ["O", 0.8476, 0.3089, 0.7332], ["Lu", 0.8086, 0.8339, 0.9324], ["O", 0.7447, 0.8098, 0.7835], ["O", 0.4538, 0.1076, 0.8786], ["O", 0.6973, 0.9381, 0.6832], ["O", 0.8141, 0.6819, 0.963], ["Lu", 0.953, 0.8904, 0.762], ["Lu", 0.719, 0.6113, 0.797], ["O", 0.9873, 0.2512, 0.8837], ["Lu", 0.9994, 0.1827, 0.9329], ["O", 0.8127, 0.0839, 0.845], ["Lu", 0.895, 0.5052, 0.7517], ["O", 0.3274, 0.2164, 0.8432], ["O", 0.0058, 0.5216, 0.957], ["Lu", 0.5932, 0.7609, 0.7478], ["O", 0.9257, 0.6836, 0.782], ["Lu", 0.9927, 0.367, 0.6924], ["O", 0.1901, 0.8118, 0.6666], ["O", 0.6488, 0.6956, 0.9044], ["O", 0.0674, 0.584, 0.7206], ["Lu", 0.4576, 0.1888, 0.7006], ["O", 0.6543, 0.8332, 0.9597], ["O", 0.545, 0.0485, 0.9592], ["Lu", 0.5921, 0.5613, 0.8692], ["Lu", 0.1709, 0.9947, 0.9303], ["Lu", 0.1954, 0.1615, 0.8019], ["O", 0.6503, 0.4636, 0.834], ["Lu", 0.8484, 0.5512, 0.9377], ["O", 0.1786, 0.8372, 0.9576], ["Lu", 0.9907, 0.2435, 0.7511], ["O", 0.2005, 0.9835, 0.7731], ["O", 0.548, 0.5259, 0.6694], ["O", 0.342, 0.3158, 0.775], ["O", 0.9531, 0.7715, 0.9117], ["O", 0.3273, 0.1617, 0.6663], ["Lu", 0.6989, 0.9536, 0.8059], ["O", 0.2219, 0.7733, 0.765], ["Lu", 0.337, 0.4794, 0.6937], ["Lu", 0.3588, 0.8146, 0.6911], ["O", 0.4948, 0.5134, 0.9591], ["Lu", 0.8597, 0.3638, 0.8863], ["O", 0.8314, 0.1797, 0.9618], ["Si", 0.6876, 0.3492, 0.8217], ["O", 0.5952, 0.9416, 0.7646], ["O", 0.3403, 0.9692, 0.7218], ["O", 0.3981, 0.785, 0.9065], ["Si", 0.2143, 0.8959, 0.7453], ["O", 0.4178, 0.3599, 0.7168], ["O", 0.5509, 0.1936, 0.8243], ["O", 0.3506, 0.1743, 0.9529], ["O", 0.0651, 0.8383, 0.728], ["O", 0.1482, 0.3186, 0.9627], ["O", 0.9736, 0.9882, 0.8649], ["O", 0.1292, 0.283, 0.8287], ["O", 0.8153, 0.6436, 0.6625], ["Si", 0.9314, 0.8557, 0.843], ["O", 0.3578, 0.658, 0.6645], ["Si", 0.8961, 0.0793, 0.8738], ["O", 0.2552, 0.6918, 0.834], ["Lu", 0.484, 0.6839, 0.9314], ["O", 0.9316, 0.1291, 0.7096], ["O", 0.1567, 0.3586, 0.6663], ["Lu", 0.247, 0.3432, 0.87], ["O", 0.9816, 0.5114, 0.6641], ["O", 0.4015, 0.6486, 0.7893], ["O", 0.0049, 0.005, 0.9565], ["O", 0.8132, 0.1653, 0.7873], ["O", 0.5144, 0.9958, 0.6629], ["Lu", 0.3886, 0.8725, 0.8673], ["Lu", 0.3222, 0.3593, 0.9364], ["O", 0.4472, 0.3765, 0.8947], ["Si", 0.6928, 0.1767, 0.949], ["O", 0.5805, 0.5366, 0.7596], ["Lu", 0.6545, 0.1619, 0.7564], ["O", 0.7381, 0.3898, 0.7878], ["O", 0.8014, 0.1942, 0.6639], ["O", 0.7691, 0.5365, 0.7123], ["O", 0.0399, 0.4423, 0.7802], ["O", 0.0151, 0.5836, 0.8963], ["O", 0.7233, 0.4421, 0.8995], ["O", 0.0024, 0.7563, 0.8534], ["Lu", 0.231, 0.584, 0.7559], ["O", 0.3291, 0.6627, 0.963], ["Si", 0.8557, 0.9721, 0.6963], ["Si", 0.0405, 0.7388, 0.8875], ["O", 0.6882, 0.3242, 0.9586], ["O", 0.0227, 0.9209, 0.8135], ["O", 0.94, 0.9523, 0.6688]]}, "structure_after_r2scan": {"lattice_angstrom": [[9.567, 5.524, 0.0], [-9.567, 5.524, 0.0], [0.0, 0.0, 44.861]], "sites_fractional": [["Ga", 0.9987, 0.5019, 0.6237], ["Ga", 0.175, 0.8308, 0.6273], ["Ga", 0.9992, 0.9955, 0.6277], ["Ga", 0.1638, 0.3325, 0.6257], ["Ga", 0.334, 0.6613, 0.6256], ["Ga", 0.3293, 0.1666, 0.626], ["Ga", 0.5048, 0.5027, 0.6266], ["Ga", 0.6694, 0.8403, 0.625], ["Ga", 0.4981, 0.0007, 0.6215], ["Ga", 0.6634, 0.3343, 0.6253], ["Ga", 0.8345, 0.667, 0.6224], ["Ga", 0.8313, 0.1717, 0.6229], ["N", 0.1704, 0.6652, 0.6105], ["N", 0.3314, 0.9997, 0.6107], ["N", 0.1599, 0.1633, 0.6119], ["N", 0.3364, 0.4962, 0.6113], ["N", 0.5017, 0.8332, 0.6108], ["N", 0.4983, 0.3351, 0.6111], ["N", 0.6675, 0.6732, 0.6116], ["N", 0.8358, 0.0039, 0.6116], ["N", 0.6639, 0.17, 0.6098], ["N", 0.8289, 0.4974, 0.6095], ["N", 0.0063, 0.8328, 0.6121], ["N", 0.9984, 0.3342, 0.6103], ["Ga", 0.1675, 0.667, 0.5676], ["Ga", 0.3319, 0.9998, 0.5675], ["Ga", 0.1654, 0.1661, 0.5684], ["Ga", 0.3339, 0.4992, 0.568], ["Ga", 0.5, 0.8324, 0.5673], ["Ga", 0.4996, 0.3335, 0.5679], ["Ga", 0.6658, 0.6672, 0.5676], ["Ga", 0.8344, 0.0005, 0.5677], ["Ga", 0.6665, 0.1681, 0.5667], ["Ga", 0.8325, 0.4988, 0.5669], ["Ga", 0.0022, 0.8342, 0.5682], ["Ga", 0.0006, 0.334, 0.5672], ["N", 0.0, 0.5, 0.5533], ["N", 0.1667, 0.8333, 0.5533], ["N", 0.0, 0.0, 0.5533], ["N", 0.1667, 0.3333, 0.5533], ["N", 0.3333, 0.6667, 0.5533], ["N", 0.3333, 0.1667, 0.5533], ["N", 0.5, 0.5, 0.5533], ["N", 0.6667, 0.8333, 0.5533], ["N", 0.5, 0.0, 0.5533], ["N", 0.6667, 0.3333, 0.5533], ["N", 0.8333, 0.6667, 0.5533], ["N", 0.8333, 0.1667, 0.5533], ["Ga", 0.0, 0.5, 0.5096], ["Ga", 0.1667, 0.8333, 0.5096], ["Ga", 0.0, 0.0, 0.5096], ["Ga", 0.1667, 0.3333, 0.5096], ["Ga", 0.3333, 0.6667, 0.5096], ["Ga", 0.3333, 0.1667, 0.5096], ["Ga", 0.5, 0.5, 0.5096], ["Ga", 0.6667, 0.8333, 0.5096], ["Ga", 0.5, 0.0, 0.5096], ["Ga", 0.6667, 0.3333, 0.5096], ["Ga", 0.8333, 0.6667, 0.5096], ["Ga", 0.8333, 0.1667, 0.5096], ["N", 0.1667, 0.6667, 0.4954], ["N", 0.3333, 1.0, 0.4954], ["N", 0.1667, 0.1667, 0.4954], ["N", 0.3333, 0.5, 0.4954], ["N", 0.5, 0.8333, 0.4954], ["N", 0.5, 0.3333, 0.4954], ["N", 0.6667, 0.6667, 0.4954], ["N", 0.8333, 1.0, 0.4954], ["N", 0.6667, 0.1667, 0.4954], ["N", 0.8333, 0.5, 0.4954], ["N", 0.0, 0.8333, 0.4954], ["N", 1.0, 0.3333, 0.4954], ["Ga", 0.1667, 0.6667, 0.4518], ["Ga", 0.3333, 1.0, 0.4518], ["Ga", 0.1667, 0.1667, 0.4518], ["Ga", 0.3333, 0.5, 0.4518], ["Ga", 0.5, 0.8333, 0.4518], ["Ga", 0.5, 0.3333, 0.4518], ["Ga", 0.6667, 0.6667, 0.4518], ["Ga", 0.8333, 1.0, 0.4518], ["Ga", 0.6667, 0.1667, 0.4518], ["Ga", 0.8333, 0.5, 0.4518], ["Ga", 0.0, 0.8333, 0.4518], ["Ga", 1.0, 0.3333, 0.4518], ["N", 0.0, 0.5, 0.4375], ["N", 0.1667, 0.8333, 0.4375], ["N", 0.0, 0.0, 0.4375], ["N", 0.1667, 0.3333, 0.4375], ["N", 0.3333, 0.6667, 0.4375], ["N", 0.3333, 0.1667, 0.4375], ["N", 0.5, 0.5, 0.4375], ["N", 0.6667, 0.8333, 0.4375], ["N", 0.5, 0.0, 0.4375], ["N", 0.6667, 0.3333, 0.4375], ["N", 0.8333, 0.6667, 0.4375], ["N", 0.8333, 0.1667, 0.4375], ["Ga", 0.0, 0.5, 0.3939], ["Ga", 0.1667, 0.8333, 0.3939], ["Ga", 0.0, 0.0, 0.3939], ["Ga", 0.1667, 0.3333, 0.3939], ["Ga", 0.3333, 0.6667, 0.3939], ["Ga", 0.3333, 0.1667, 0.3939], ["Ga", 0.5, 0.5, 0.3939], ["Ga", 0.6667, 0.8333, 0.3939], ["Ga", 0.5, 0.0, 0.3939], ["Ga", 0.6667, 0.3333, 0.3939], ["Ga", 0.8333, 0.6667, 0.3939], ["Ga", 0.8333, 0.1667, 0.3939], ["N", 0.1667, 0.6667, 0.3796], ["N", 0.3333, 1.0, 0.3796], ["N", 0.1667, 0.1667, 0.3796], ["N", 0.3333, 0.5, 0.3796], ["N", 0.5, 0.8333, 0.3796], ["N", 0.5, 0.3333, 0.3796], ["N", 0.6667, 0.6667, 0.3796], ["N", 0.8333, 1.0, 0.3796], ["N", 0.6667, 0.1667, 0.3796], ["N", 0.8333, 0.5, 0.3796], ["N", 0.0, 0.8333, 0.3796], ["N", 1.0, 0.3333, 0.3796], ["H", 0.3333, 1.0, 0.3569], ["H", 0.1667, 0.1667, 0.3569], ["H", 0.3333, 0.5, 0.3569], ["H", 0.5, 0.8333, 0.3569], ["H", 0.6667, 0.6667, 0.3569], ["H", 0.6667, 0.1667, 0.3569], ["H", 0.8333, 0.5, 0.3569], ["H", 0.0, 0.8333, 0.3569], ["H", 1.0, 0.3333, 0.3569], ["Ga", 0.0024, 0.502, 0.9989], ["Ga", 0.1676, 0.8317, 0.9997], ["Ga", 0.0014, 0.9988, 0.999], ["Ga", 0.1673, 0.3336, 0.0017], ["Ga", 0.3321, 0.6645, 0.0026], ["Ga", 0.3379, 0.1651, 0.9964], ["Ga", 0.5009, 0.5035, 0.9995], ["Ga", 0.6619, 0.8309, 0.9997], ["Ga", 0.5023, 0.0001, 0.9997], ["Ga", 0.668, 0.3326, 0.0016], ["Ga", 0.8297, 0.669, 0.0028], ["Ga", 0.8369, 0.1676, 0.0042], ["N", 0.1646, 0.6665, 0.0151], ["N", 0.3359, 0.0012, 0.013], ["N", 0.1707, 0.1637, 0.0132], ["N", 0.3334, 0.4979, 0.0157], ["N", 0.4994, 0.8353, 0.0149], ["N", 0.5001, 0.3323, 0.0128], ["N", 0.6629, 0.6673, 0.0159], ["N", 0.8347, 0.9978, 0.014], ["N", 0.668, 0.1669, 0.0156], ["N", 0.8338, 0.5003, 0.0142], ["N", 0.0021, 0.8347, 0.0143], ["N", 0.0017, 0.3369, 0.0152], ["Ga", 0.166, 0.6667, 0.058], ["Ga", 0.3338, 0.0007, 0.057], ["Ga", 0.1677, 0.1657, 0.0571], ["Ga", 0.3337, 0.4997, 0.0583], ["Ga", 0.5003, 0.8341, 0.058], ["Ga", 0.499, 0.3329, 0.0571], ["Ga", 0.6653, 0.6665, 0.0584], ["Ga", 0.8336, 0.9985, 0.0578], ["Ga", 0.666, 0.1664, 0.0586], ["Ga", 0.8339, 0.5, 0.0578], ["Ga", 0.001, 0.8341, 0.0577], ["Ga", 0.001, 0.3351, 0.0583], ["N", 0.0, 0.5, 0.0722], ["N", 0.1667, 0.8333, 0.0722], ["N", 0.0, 0.0, 0.0722], ["N", 0.1667, 0.3333, 0.0722], ["N", 0.3333, 0.6667, 0.0722], ["N", 0.3333, 0.1667, 0.0722], ["N", 0.5, 0.5, 0.0722], ["N", 0.6667, 0.8333, 0.0722], ["N", 0.5, 0.0, 0.0722], ["N", 0.6667, 0.3333, 0.0722], ["N", 0.8333, 0.6667, 0.0722], ["N", 0.8333, 0.1667, 0.0722], ["Ga", 0.0, 0.5, 0.1158], ["Ga", 0.1667, 0.8333, 0.1158], ["Ga", 0.0, 0.0, 0.1158], ["Ga", 0.1667, 0.3333, 0.1158], ["Ga", 0.3333, 0.6667, 0.1158], ["Ga", 0.3333, 0.1667, 0.1158], ["Ga", 0.5, 0.5, 0.1158], ["Ga", 0.6667, 0.8333, 0.1158], ["Ga", 0.5, 0.0, 0.1158], ["Ga", 0.6667, 0.3333, 0.1158], ["Ga", 0.8333, 0.6667, 0.1158], ["Ga", 0.8333, 0.1667, 0.1158], ["N", 0.1667, 0.6667, 0.1301], ["N", 0.3333, 1.0, 0.1301], ["N", 0.1667, 0.1667, 0.1301], ["N", 0.3333, 0.5, 0.1301], ["N", 0.5, 0.8333, 0.1301], ["N", 0.5, 0.3333, 0.1301], ["N", 0.6667, 0.6667, 0.1301], ["N", 0.8333, 1.0, 0.1301], ["N", 0.6667, 0.1667, 0.1301], ["N", 0.8333, 0.5, 0.1301], ["N", 0.0, 0.8333, 0.1301], ["N", 1.0, 0.3333, 0.1301], ["Ga", 0.1667, 0.6667, 0.1737], ["Ga", 0.3333, 1.0, 0.1737], ["Ga", 0.1667, 0.1667, 0.1737], ["Ga", 0.3333, 0.5, 0.1737], ["Ga", 0.5, 0.8333, 0.1737], ["Ga", 0.5, 0.3333, 0.1737], ["Ga", 0.6667, 0.6667, 0.1737], ["Ga", 0.8333, 1.0, 0.1737], ["Ga", 0.6667, 0.1667, 0.1737], ["Ga", 0.8333, 0.5, 0.1737], ["Ga", 0.0, 0.8333, 0.1737], ["Ga", 1.0, 0.3333, 0.1737], ["N", 0.0, 0.5, 0.1879], ["N", 0.1667, 0.8333, 0.1879], ["N", 0.0, 0.0, 0.1879], ["N", 0.1667, 0.3333, 0.1879], ["N", 0.3333, 0.6667, 0.1879], ["N", 0.3333, 0.1667, 0.1879], ["N", 0.5, 0.5, 0.1879], ["N", 0.6667, 0.8333, 0.1879], ["N", 0.5, 0.0, 0.1879], ["N", 0.6667, 0.3333, 0.1879], ["N", 0.8333, 0.6667, 0.1879], ["N", 0.8333, 0.1667, 0.1879], ["Ga", 0.0, 0.5, 0.2316], ["Ga", 0.1667, 0.8333, 0.2316], ["Ga", 0.0, 0.0, 0.2316], ["Ga", 0.1667, 0.3333, 0.2316], ["Ga", 0.3333, 0.6667, 0.2316], ["Ga", 0.3333, 0.1667, 0.2316], ["Ga", 0.5, 0.5, 0.2316], ["Ga", 0.6667, 0.8333, 0.2316], ["Ga", 0.5, 0.0, 0.2316], ["Ga", 0.6667, 0.3333, 0.2316], ["Ga", 0.8333, 0.6667, 0.2316], ["Ga", 0.8333, 0.1667, 0.2316], ["N", 0.1667, 0.6667, 0.2458], ["N", 0.3333, 1.0, 0.2458], ["N", 0.1667, 0.1667, 0.2458], ["N", 0.3333, 0.5, 0.2458], ["N", 0.5, 0.8333, 0.2458], ["N", 0.5, 0.3333, 0.2458], ["N", 0.6667, 0.6667, 0.2458], ["N", 0.8333, 1.0, 0.2458], ["N", 0.6667, 0.1667, 0.2458], ["N", 0.8333, 0.5, 0.2458], ["N", 0.0, 0.8333, 0.2458], ["N", 1.0, 0.3333, 0.2458], ["H", 0.3333, 1.0, 0.2686], ["H", 0.1667, 0.1667, 0.2686], ["H", 0.3333, 0.5, 0.2686], ["H", 0.5, 0.8333, 0.2686], ["H", 0.6667, 0.6667, 0.2686], ["H", 0.6667, 0.1667, 0.2686], ["H", 0.8333, 0.5, 0.2686], ["H", 0.0, 0.8333, 0.2686], ["H", 1.0, 0.3333, 0.2686], ["Lu", 0.9987, 0.6798, 0.6904], ["Si", 0.4722, 0.3504, 0.7512], ["Si", 0.3935, 0.1055, 0.8444], ["O", 0.3939, 0.5287, 0.8443], ["Lu", 0.1944, 0.6805, 0.9331], ["O", 0.8048, 0.3348, 0.8408], ["Si", 0.6691, 0.0398, 0.6789], ["Lu", 0.5257, 0.2392, 0.9123], ["Lu", 0.1346, 0.7832, 0.8057], ["O", 0.0167, 0.0771, 0.7692], ["O", 0.1904, 0.8403, 0.8945], ["O", 0.6092, 0.0121, 0.712], ["O", 0.6398, 0.3458, 0.6676], ["O", 0.2989, 0.9463, 0.8323], ["O", 0.2874, 0.4732, 0.9065], ["O", 0.5482, 0.2551, 0.744], ["Si", 0.6821, 0.5048, 0.6801], ["O", 0.7561, 0.7335, 0.8393], ["O", 0.8226, 0.9984, 0.9061], ["O", 0.7069, 0.1872, 0.9134], ["O", 0.1578, 0.1595, 0.9085], ["O", 0.1481, 0.381, 0.725], ["O", 0.3827, 0.6552, 0.7227], ["O", 0.7997, 0.8374, 0.7194], ["Si", 0.3745, 0.6431, 0.8238], ["O", 0.5043, 0.7993, 0.8348], ["Lu", 0.9396, 0.2762, 0.8159], ["O", 0.8199, 0.2726, 0.7303], ["Lu", 0.7982, 0.8191, 0.932], ["O", 0.736, 0.7877, 0.7818], ["O", 0.4456, 0.0848, 0.8774], ["O", 0.7062, 0.9132, 0.6702], ["O", 0.8057, 0.6685, 0.9629], ["Lu", 0.94, 0.867, 0.7591], ["Lu", 0.7184, 0.5933, 0.7975], ["O", 0.9802, 0.2352, 0.8829], ["Lu", 0.9924, 0.1704, 0.9324], ["O", 0.7968, 0.0638, 0.8454], ["Lu", 0.8553, 0.4669, 0.7489], ["O", 0.3079, 0.1864, 0.8431], ["O", 0.9997, 0.5188, 0.9577], ["Lu", 0.5568, 0.7211, 0.7525], ["O", 0.9204, 0.6635, 0.7796], ["Lu", 0.9815, 0.3525, 0.6914], ["O", 0.1968, 0.8062, 0.6677], ["O", 0.6382, 0.6792, 0.9042], ["O", 0.0407, 0.5564, 0.7213], ["Lu", 0.452, 0.1811, 0.6979], ["O", 0.6448, 0.8194, 0.9595], ["O", 0.5433, 0.0409, 0.9593], ["Lu", 0.5768, 0.541, 0.8694], ["Lu", 0.1623, 0.9838, 0.9295], ["Lu", 0.1834, 0.1391, 0.8004], ["O", 0.6417, 0.4472, 0.8353], ["Lu", 0.8368, 0.536, 0.9373], ["O", 0.1753, 0.8357, 0.9586], ["Lu", 0.9709, 0.2133, 0.7483], ["O", 0.1947, 0.9655, 0.7738], ["O", 0.5429, 0.5173, 0.6693], ["O", 0.3542, 0.28, 0.776], ["O", 0.9429, 0.7566, 0.9116], ["O", 0.3178, 0.1598, 0.6655], ["Lu", 0.6897, 0.9245, 0.8074], ["O", 0.2211, 0.7615, 0.7628], ["Lu", 0.3295, 0.4667, 0.6939], ["Lu", 0.3728, 0.8156, 0.6932], ["O", 0.4849, 0.5013, 0.9593], ["Lu", 0.8556, 0.3526, 0.8853], ["O", 0.8297, 0.1728, 0.9622], ["Si", 0.6737, 0.3302, 0.8223], ["O", 0.5647, 0.9025, 0.7699], ["O", 0.3509, 0.9738, 0.7233], ["O", 0.3823, 0.7684, 0.9063], ["Si", 0.2166, 0.8899, 0.7451], ["O", 0.4119, 0.3448, 0.7172], ["O", 0.5366, 0.1753, 0.8236], ["O", 0.3454, 0.1611, 0.9527], ["O", 0.0729, 0.8361, 0.726], ["O", 0.1452, 0.3094, 0.9617], ["O", 0.9624, 0.9719, 0.8645], ["O", 0.1123, 0.2585, 0.827], ["O", 0.8132, 0.6351, 0.6626], ["Si", 0.9216, 0.8399, 0.8425], ["O", 0.3665, 0.6586, 0.665], ["Si", 0.885, 0.0629, 0.8736], ["O", 0.2398, 0.6659, 0.8324], ["Lu", 0.4701, 0.6677, 0.9305], ["O", 0.9124, 0.1033, 0.705], ["O", 0.1524, 0.3541, 0.6654], ["Lu", 0.2345, 0.3184, 0.8684], ["O", 0.9805, 0.5042, 0.6635], ["O", 0.3808, 0.617, 0.788], ["O", 0.9963, 0.9933, 0.9564], ["O", 0.7976, 0.133, 0.7851], ["O", 0.5172, 0.0006, 0.663], ["Lu", 0.3772, 0.8491, 0.866], ["Lu", 0.3197, 0.3439, 0.9353], ["O", 0.4386, 0.35, 0.8932], ["Si", 0.6912, 0.1688, 0.9491], ["O", 0.5751, 0.5165, 0.7605], ["Lu", 0.6323, 0.1139, 0.7547], ["O", 0.7253, 0.3774, 0.7888], ["O", 0.7939, 0.1826, 0.6642], ["O", 0.7583, 0.5248, 0.712], ["O", 0.0178, 0.4091, 0.778], ["O", 0.0083, 0.571, 0.8962], ["O", 0.715, 0.4247, 0.8986], ["O", 0.9896, 0.7386, 0.8531], ["Lu", 0.2009, 0.5584, 0.7546], ["O", 0.32, 0.6545, 0.9628], ["Si", 0.8554, 0.9476, 0.6921], ["Si", 0.0305, 0.7249, 0.8872], ["O", 0.6864, 0.3158, 0.9588], ["O", 0.0102, 0.9019, 0.8125], ["O", 0.9542, 0.9369, 0.6669]]}, "definitions": "The barrier for holes is the channel's valence edge less the insulator's, and that for electrons is the insulator's conduction edge less the channel's. By our own rule, the glass's valence edge passes over one filled level for every 20 anions, which in oxides usually puts it 0.2 to 0.7 eV under the highest, and with nitrogen can put it further. Its conduction edge passes over up to as many empty levels that are spread over fewer than ten atoms.", "run_times": ["r²SCAN and HSE06 on the channel's crystal (4 atoms): 11 s on 16 vCPUs (Intel Xeon).", "melt, quench and vibrations of the glass with PET-MAD, 6 runs (106 atoms): 915 to 2,769 s each on 4 vCPUs (AMD EPYC, Intel Xeon).", "r²SCAN relaxation of the glass in the DFT code, 6 runs (106 atoms): 252 to 762 s each on 16 vCPUs (AMD EPYC, Intel Xeon).", "levels of the glass in the DFT code, once with HSE06 and twice with dielectric-dependent PBE0, 6 runs (106 atoms): 599 to 794 s each on 16 vCPUs (Intel Xeon).", "melt and quench of the insulator on the channel with PET-MAD, 10 runs (283 atoms): 1,210 to 1,611 s each on 16 vCPUs (AMD EPYC).", "r²SCAN relaxation of the stack in the DFT code, 10 runs (373 atoms): 487 to 1,482 s each on 16 vCPUs (AMD EPYC, Intel Xeon)."]}